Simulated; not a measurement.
{"formula": "Si2ON2", "space_group": "Cmc2_1", "property": "a dopant's or impurity's charge states, levels and formation energy", "of": {"defect": "interstitial Cl"}, "series": ["Guests between the atoms in Si2ON2 (Cmc2_1)", "Cl between the atoms in different crystals"], "results": {"r²SCAN": {"method": {"name": "r²SCAN supercell at one k-point, searched from several starting structures in PBEsol, corrected for its size, and set against HSE06's band edges, with the energies of the states that are stable or nearly so from a larger supercell of 160 atoms", "program": "VASP 6.6.1 for the supercells and the alignment of the band edges, and our DFT code for the host's permittivities, gap in HSE06 and competing phases, with our own scripts for the search, the relaxations and the size correction", "known_error": "As it's run here, against 10 measured levels of interstitials (all in Si or Ge), this method was 0.08 eV off on average, or 7% of the gap (18% at worst), where guessing mid-gap is 27% off. Any that it didn't find in the gap (2) count as at its edge. That passed our mark. The tests of the method as it's run here weren't blind: the calculation, and our rules for which values count, were refined after results on those cases had been seen, though nothing was fitted to them. Formation energies were checked only for 8 interstitial 3d metals in Si, and were 0.43 eV (16%) from measured ones on average, and mostly too low.", "formation_energies": "They are VASP's, all lowered by 0.04 eV, which is our DFT code's difference from it on single points at a charge of −1, each with its own elements. That is because VASP's PAW files here are lighter."}, "values": {"host_band_gap_in_HSE06_eV": 6.62, "stable_charges": [1, 0, -1], "transition_levels": [{"charges": "+1/0", "above_valence_band_eV": 1.38, "below_conduction_band_eV": 5.23}, {"charges": "0/-1", "above_valence_band_eV": 2.02, "below_conduction_band_eV": 4.6}], "formation_energy_with_fermi_level_at_valence_band_top_eV": {"+1": 2.67, "0": 4.05, "-1": 6.07}, "formation_energy_with_fermi_level_in_mid_gap_eV": 2.76, "growth_for_these_energies": {"favours_the_defect": "most", "chemical_potentials_from_elements_at_0_K_eV": {"Cl": -1.38}, "in_equilibrium_with": ["N₂ gas at 1000 K and 1 bar", "solid SiCl₄ from the Materials Project", "solid SiO₂ from the Materials Project"]}, "unpaired_electrons": {"+1": 0, "0": 1, "-1": 0}, "capture_of_a_carrier": {"charge_before": 0, "captures": "electron", "zero_phonon_line_eV": 4.6, "relaxation_energy_eV": 1.4, "mean_phonon_energy_meV": 72, "huang_rhys_factor": 19.4, "classical_barrier_to_nonradiative_capture_eV": 1.83, "emission_peak_if_radiative_eV": 3.2, "emission_width_at_300_K_eV": 0.79}}, "bader_charges": {"method": "Bader's partition of r²SCAN's density in our DFT code, on VASP's structures and spins, in units of e. They are usually much smaller than formal charges.", "by_the_cell's_charge": {"+1": {"guest": 0.04, "nearest_neighbours": [{"element": "N", "count": 1, "mean_charge": -1.73, "in_the_perfect_crystal": -2.41}]}, "0": {"guest": -0.28, "nearest_neighbours": [{"element": "Si", "count": 2, "mean_charge": 3.25, "in_the_perfect_crystal": 3.26}, {"element": "O", "count": 2, "mean_charge": -1.59, "in_the_perfect_crystal": -1.7}]}, "−1": {"guest": -0.79, "nearest_neighbours": [{"element": "Si", "count": 6, "mean_charge": 3.26, "in_the_perfect_crystal": 3.26}, {"element": "O", "count": 3, "mean_charge": -1.7, "in_the_perfect_crystal": -1.7}, {"element": "N", "count": 6, "mean_charge": -2.42, "in_the_perfect_crystal": -2.41}]}}}, "second_code": {"method": "Our DFT code repeated the stable states in r²SCAN as single points on VASP's structures and spins, with its own PAW files and its own energies of the elements. It then searched each for a lower electronic state, with the spin free and the atoms held. The structures, the band edges, any change in a larger supercell and any hydrogen-like estimate are taken from the first calculation, so those aren't checked.", "levels_above_valence_band": {"(+1/0)": {"VASP_eV": 1.38, "dft_eV": 1.42, "difference_as_percent_of_the_gap": 0.6}, "(0/−1)": {"VASP_eV": 2.02, "dft_eV": 1.97, "difference_as_percent_of_the_gap": -0.7}}, "formation_energy_from_the_elements_in_mid_gap": {"VASP_eV": 1.42, "dft_eV": 1.39, "difference_as_percent": -2.5}, "search_by_charge": {"+1": "It found no state more than 0.05 eV lower.", "0": "It found no state more than 0.05 eV lower.", "−1": "It found no state more than 0.05 eV lower."}}, "g0w0": {"method": "Our DFT code ran G₀W₀ from r²SCAN, without spin–orbit coupling, on the host's own cell, with a k-mesh of 3×3×3, and on the defect's closed shells, with the supercell's 80 sites and one k-point. A closed shell's quasiparticle gives the level with the atoms held, and our own code corrects that for the cell's size, taking its charge as a point. VASP's energy of the relaxation that follows is added where an electron leaves, and subtracted where one arrives. A level that takes several electrons at once is the mean of its steps. These levels weren't converged in the cell's size or checked against measurements, and a d or f level can depend strongly on the functional from which G₀W₀ starts.", "host's_gap_eV": 7.62, "levels": {"(+1/0)": {"r²SCAN's_level_as_percent_of_HSE06's_gap": 21, "G₀W₀'s_level_above_its_valence_band_eV": 1.93, "as_percent_of_its_gap": 25, "steps": [{"from_charge": 1, "to_charge": 0, "G₀W₀'s_level_with_the_atoms_held_eV": 4.74, "r²SCAN's_relaxation_energy_eV": 2.78, "change_in_a_larger_supercell_eV": -0.02}]}, "(0/−1)": {"r²SCAN's_level_as_percent_of_HSE06's_gap": 30, "G₀W₀'s_level_above_its_valence_band_eV": 2.27, "as_percent_of_its_gap": 30, "steps": [{"from_charge": -1, "to_charge": 0, "G₀W₀'s_level_with_the_atoms_held_eV": 1.45, "r²SCAN's_relaxation_energy_eV": 0.79, "change_in_a_larger_supercell_eV": 0.03}]}}}}, "HSE06": {"method": {"name": "HSE06 supercell at one k-point, with the atoms relaxed from where r²SCAN left them after a search in PBEsol, and corrected for its size, with r²SCAN's changes of energy in a larger supercell of 160 atoms", "program": "Our DFT code, after the semilocal runs in VASP 6.6.1, with our own scripts for the search, the relaxations and the size correction", "known_error": "As it's run here, against 9 measured levels of interstitials (all in Si or Ge), this method was 0.13 eV off on average, or 12% of the gap (28% at worst), where guessing mid-gap is 26% off. Any that it didn't find in the gap (2) count as at its edge. That missed our pass mark, since it lacked over a fifth of the levels. It gave no value for 1 more. The tests of the method as it's run here weren't blind: the calculation, and our rules for which values count, were refined after results on those cases had been seen, though nothing was fitted to them."}, "values": {"host_band_gap_eV": 6.6, "stable_charges": [1, 0, -1], "transition_levels": [{"charges": "+1/0", "above_valence_band_eV": 1.53, "below_conduction_band_eV": 5.06}, {"charges": "0/-1", "above_valence_band_eV": 1.81, "below_conduction_band_eV": 4.79}], "capture_of_a_carrier": {"charge_before": 0, "captures": "electron", "zero_phonon_line_eV": 4.79, "relaxation_energy_eV": 1.47, "mean_phonon_energy_meV": 72, "huang_rhys_factor": 20.3, "classical_barrier_to_nonradiative_capture_eV": 1.88, "emission_peak_if_radiative_eV": 3.32, "emission_width_at_300_K_eV": 0.81}}}, "DD-RSH-CAM": {"method": {"name": "DD-RSH-CAM supercell at one k-point, with the atoms relaxed from where r²SCAN left them after a search in PBEsol, and corrected for its size, with r²SCAN's changes of energy in a larger supercell of 160 atoms", "program": "Our DFT code, after the semilocal runs in VASP 6.6.1, with our own scripts for the search, the relaxations and the size correction", "known_error": "As it's run here, against 9 measured levels of interstitials (all in Si or Ge), this method was 0.23 eV off on average, or 20% of the gap (54% at worst), and mostly too high, where guessing mid-gap is 26% off. Any that it didn't find in the gap (2) count as at its edge. That missed our pass mark, since it lacked over a fifth of the levels. It gave no value for 1 more. The tests of the method as it's run here weren't blind: the calculation, and our rules for which values count, were refined after results on those cases had been seen, though nothing was fitted to them."}, "values": {"host_band_gap_eV": 8.13, "stable_charges": [1, 0, -1], "transition_levels": [{"charges": "+1/0", "above_valence_band_eV": 2.53, "below_conduction_band_eV": 5.6}, {"charges": "0/-1", "above_valence_band_eV": 2.7, "below_conduction_band_eV": 5.43}], "capture_of_a_carrier": {"charge_before": 0, "captures": "electron", "zero_phonon_line_eV": 5.43, "relaxation_energy_eV": 1.6, "mean_phonon_energy_meV": 75, "huang_rhys_factor": 21.4, "classical_barrier_to_nonradiative_capture_eV": 2.3, "emission_peak_if_radiative_eV": 3.83, "emission_width_at_300_K_eV": 0.86}}}}, "agreement": "The functionals r²SCAN, HSE06 and DD-RSH-CAM agree that this defect can turn positive (a donor level) or negative (an acceptor level), and that it is stable at a charge of +1, 0 and −1. A level counts here however deep it is, and needn't dope the crystal. Of the levels that can be compared, (+1/0) differs most: r²SCAN, HSE06 and DD-RSH-CAM put it 21%, 23% and 31% of the way up their gaps, and differ by 10% of the gap. These results aren't independent: the hybrids start from r²SCAN's structures and spins, or from each other's, and try no other charge, and r²SCAN takes HSE06's band edges.", "formation_energy_from_the_elements_in_mid_gap": {"about": "The guest comes from its element at 0 K, and any atom that it replaces returns to its own, so no compound limits their chemical potentials. The Fermi level is in the middle of HSE06's gap, and each method has its own lowest charge there. The elements have r²SCAN's structures and magnetic orders in each method, but for weak moments and moves worth under 0.05 eV, and any change that r²SCAN found in a larger supercell is added in each. Unless it's noted otherwise, the r²SCAN and rev-vdW-DF2 values are VASP's, shifted by our DFT code's difference from it on single points in r²SCAN. The HSE06 value comes from the same code and supercells as its levels, with no dispersion forces. The rev-vdW-DF2 value comes from single points in VASP on r²SCAN's structures and spins, at each charge within 0.5 eV of the lowest in r²SCAN. HSE06's and rev-vdW-DF2's formation energies haven't been checked against measurements.", "r²SCAN": {"program": "VASP, shifted towards our DFT code", "charge": -1, "energy_eV": 1.39}, "HSE06": {"program": "our DFT code", "charge": -1, "energy_eV": 1.56, "by_charge_with_fermi_level_at_valence_band_top_eV": {"+1": 1.52, "0": 3.05, "−1": 4.86}}, "rev-vdW-DF2": {"program": "VASP, shifted towards our DFT code", "charge": -1, "energy_eV": 1.11}, "agreement": {"on_the_sign": "they agree", "spread_eV": 0.45, "spread_as_percent_of_the_mean_size": 33}}, "explaining_quantities": {"about": "These are for the first supercell, and the charges that came out stable, except those whose energy is only an estimate. Each functional relaxes from the last one's structure, and stops once it's predicted to gain under 8 meV more (16 in r²SCAN, after its first step), so distances may be a few hundredths of an Å off its own minimum, or still the last one's. One k-point can split bonds that should be equal, by as much as 6% for a soft centre in a narrow gap, and so a splitting of that size doesn't show a real distortion. A guest's move off its site may be false too. Orbitals are Kohn–Sham ones at the supercell's one k-point, which misses the band edges, and count from that functional's own valence-band top with no correction for the cell's charge, so they aren't transition levels. The nearest atoms needn't all be bonded.", "host_band_edges_on_r²SCAN's_structure_with_the_mean_potentials_aligned": {"r²SCAN": {"valence_band_top_eV": 0.0, "conduction_band_bottom_eV": 5.63}, "HSE06": {"valence_band_top_eV": -0.72, "conduction_band_bottom_eV": 5.9}}, "host_static_permittivity_in_r²SCAN_principal_values": [5.4, 6.1, 6.5], "r²SCAN": {"moments_and_shares": "within VASP's atomic spheres", "by_charge": {"+1": {"nearest_atoms_Å": {"N": [1.78], "Si": [2.61], "O": [2.68, 2.7]}, "largest_move_of_a_host_atom_Å": 0.24, "the_cell's_moment_μB": 0, "highest_filled_orbital": {"eV": -0.12, "percent_on_the_guest": 2}, "lowest_empty_orbital": {"eV": 2.81, "percent_on_the_guest": 51}}, "0": {"nearest_atoms_Å": {"O": [2.29, 2.45], "Si": [2.73, 2.73]}, "largest_move_of_a_host_atom_Å": 0.39, "the_cell's_moment_μB": 1, "moment_on_the_guest_μB": 0.52, "highest_filled_orbital": {"eV": -0.01, "percent_on_the_guest": 19}, "lowest_empty_orbital": {"eV": 1.47, "percent_on_the_guest": 60}}, "-1": {"nearest_atoms_Å": {"O": [2.65, 2.68], "Si": [2.84, 2.84, 2.92, 2.92], "N": [2.85, 2.86, 2.93, 2.93, 2.95, 2.95]}, "largest_move_of_a_host_atom_Å": 0.5, "the_cell's_moment_μB": 0, "highest_filled_orbital": {"eV": 0.93, "percent_on_the_guest": 65}, "lowest_empty_orbital": {"eV": 6.22, "percent_on_the_guest": 1}}}}, "HSE06": {"moments_and_shares": "Hirshfeld's and Voronoi's, in our DFT code", "by_charge": {"+1": {"nearest_atoms_Å": {"N": [1.76], "Si": [2.59], "O": [2.69, 2.7]}, "largest_move_of_a_host_atom_Å": 0.23, "the_cell's_moment_μB": 0, "highest_filled_orbital": {"eV": -0.15, "percent_on_the_guest": 2}, "lowest_empty_orbital": {"eV": 4.23, "percent_on_the_guest": 47}}, "0": {"nearest_atoms_Å": {"O": [2.26, 2.46], "Si": [2.72, 2.72]}, "largest_move_of_a_host_atom_Å": 0.36, "the_cell's_moment_μB": 1, "moment_on_the_guest_μB": 0.6, "highest_filled_orbital": {"eV": -0.05, "percent_on_the_guest": 14}, "lowest_empty_orbital": {"eV": 2.47, "percent_on_the_guest": 59}}, "-1": {"nearest_atoms_Å": {"O": [2.66, 2.69], "Si": [2.83, 2.83, 2.92, 2.92], "N": [2.86, 2.86, 2.94, 2.95, 2.95, 2.95]}, "largest_move_of_a_host_atom_Å": 0.5, "the_cell's_moment_μB": 0, "highest_filled_orbital": {"eV": 0.81, "percent_on_the_guest": 60}, "lowest_empty_orbital": {"eV": 7.18, "percent_on_the_guest": 1}}}}, "DD-RSH-CAM": {"moments_and_shares": "Hirshfeld's and Voronoi's, in our DFT code", "by_charge": {"+1": {"nearest_atoms_Å": {"N": [1.74], "Si": [2.59, 2.74], "O": [2.67]}, "largest_move_of_a_host_atom_Å": 0.28, "the_cell's_moment_μB": 0, "highest_filled_orbital": {"eV": -0.17, "percent_on_the_guest": 2}, "lowest_empty_orbital": {"eV": 6.31, "percent_on_the_guest": 46}}, "0": {"nearest_atoms_Å": {"O": [2.24, 2.49], "Si": [2.74, 2.74]}, "largest_move_of_a_host_atom_Å": 0.27, "the_cell's_moment_μB": 1, "moment_on_the_guest_μB": 0.64, "highest_filled_orbital": {"eV": -0.07, "percent_on_the_guest": 34}, "lowest_empty_orbital": {"eV": 4.39, "percent_on_the_guest": 62}}, "-1": {"nearest_atoms_Å": {"O": [2.65, 2.68], "Si": [2.85, 2.85, 2.93, 2.93], "N": [2.86, 2.86, 2.92, 2.92, 2.93, 2.93]}, "largest_move_of_a_host_atom_Å": 0.42, "the_cell's_moment_μB": 0, "highest_filled_orbital": {"eV": 1.0, "percent_on_the_guest": 56}, "lowest_empty_orbital": {"eV": 8.76, "percent_on_the_guest": 1}}}}}, "structure": {"host": {"relaxed_in": "r²SCAN", "relaxed_by": "our DFT code", "cell": {"a": 8.885, "b": 5.501, "c": 4.856}, "sites": [["Si", "8b", 0.1768, 0.1507, 0], ["O", "4a", 0, 0.2111, 0.0515], ["N", "8b", 0.2182, 0.1241, 0.6551]], "starting_structure": "a measured one from the Crystallography Open Database"}, "defect_in_r²SCAN": {"supercell_vectors_Å": [[8.885, -5.501, 0.0], [-8.885, -5.501, 0.0], [0.0, -5.501, -9.712]], "the_16_nearest_atoms_from_the_guest_by_charge_Å": {"+1": [["N", -1.41, -0.97, 0.49], ["Si", -2.59, 0.24, -0.3], ["O", 0.32, 2.66, 0.01], ["O", 0.43, -0.75, 2.55], ["O", 0.37, -0.64, -2.64], ["Si", -1.15, -0.95, 2.33], ["N", 2.46, -1.2, 0.6], ["N", -2.23, 1.72, 0.49], ["Si", -1.14, -2.66, -0.28], ["N", -2.17, 0.3, -1.95], ["O", 0.41, -2.92, 0.06], ["Si", -1.22, -0.93, -2.73], ["Si", 2.02, -1.04, 2.25], ["Si", -1.25, 2.96, -0.25], ["N", 2.77, 1.58, 0.55], ["Si", 3.25, 0.1, -0.2]], "0": [["O", 0.0, 2.14, 0.83], ["O", 0.0, -1.5, -1.94], ["Si", 1.61, 2.17, 0.41], ["Si", -1.61, 2.17, 0.41], ["N", 2.53, -0.51, -1.31], ["N", -2.53, -0.51, -1.31], ["N", -2.52, 0.9, 1.15], ["N", 2.52, 0.9, 1.15], ["Si", 2.87, -0.62, 0.38], ["Si", -2.87, -0.62, 0.38], ["N", 2.0, -1.88, 1.16], ["N", -2.0, -1.88, 1.16], ["Si", 1.61, -1.75, -2.07], ["Si", -1.61, -1.75, -2.07], ["N", -1.93, 2.27, -1.27], ["N", 1.93, 2.27, -1.27]], "-1": [["O", 0.0, -2.57, 0.62], ["O", 0.0, 1.19, -2.4], ["Si", 2.81, 0.32, 0.22], ["Si", -2.82, 0.32, 0.22], ["N", -2.09, 1.64, 1.05], ["N", 2.09, 1.64, 1.05], ["Si", 1.57, -2.45, 0.25], ["Si", -1.58, -2.45, 0.25], ["N", 2.49, -1.19, 0.99], ["N", -2.49, -1.2, 0.99], ["N", -2.54, 0.21, -1.48], ["N", 2.54, 0.22, -1.48], ["Si", -1.59, 1.43, -2.25], ["Si", 1.59, 1.43, -2.25], ["O", 0.0, 1.19, 2.9], ["O", 0.0, 3.34, 0.51]]}}}, "notes": {"on all the methods": ["Charges from +1 to −1 were calculated, in a supercell of 80 atoms whose images lie 10.4 Å apart. There, at one mean-value k-point, away from Γ, VASP relaxed 59 defect structures with PBEsol, and then, with r²SCAN, the best at each charge that the defect held. A relaxation stops, often at its first step in the second functional, once it is predicted to gain under 4 meV more in the first or 8 meV in the second (16 after its first step), and that gain is counted. One that runs out of steps may have up to 50 meV left. The size correction (after Kumagai and Oba) uses a static permittivity of 5.4 to 6.5 by axis. Of the structures in PBEsol, 36 began from random places, at charges of +1, 0 and −1. Where PBEsol left other forms near the best there, the lowest few were relaxed in r²SCAN too. Last, two in PBEsol began from the best structure of a nearby charge. That stage, with its finds carried to nearby charges, lowered the first supercell's own state by 0.05 eV at −1. Since the first supercell's size can decide between close structures, one more of them, at a charge of 0, was relaxed in r²SCAN in a larger one too. No clearly lower state came of that.", "Only its likeliest places and some random ones were calculated, so a lower one may have been missed.", "A guest that takes a host atom's site, and leaves that atom between the others, can count as this defect too, but the search often misses such forms. The values aren't compared with those of the two as separate defects, which may cost less.", "Only the nearest neighbours are listed, so longer bonds may be left out.", "Every value leaves out spin–orbit coupling, which in r²SCAN hardly changes the host's gap.", "The host was relaxed with its symmetry kept. On a coarser k-mesh that both codes took, VASP's gap with the supercell's PAW files differs from our DFT code's in HSE06 by +0.005 eV (+0.1%), and in DD-RSH-CAM by +0.015 eV (+0.2%).", "DD-RSH-CAM's share of exact exchange comes from the electronic permittivity in r²SCAN, and wasn't made self-consistent. Fitted to the screening in the random-phase approximation on r²SCAN's bands, its inverse range is 1.41 Å⁻¹.", "The search can still miss a lower structure. In 91 settled defects of a random sample, twelve further random starting structures at each charge that they held lowered the least energy at some Fermi level by over 0.1 eV in 11, in r²SCAN's first supercell. The median of those falls was 0.4 eV (17% of the gap), and the largest 1.9 eV. Counting unstable charges too, 27 of 424 states fell by over 0.1 eV. This record's values include no such further random structures.", "At a charge of −1, the stage with random starts replaced the search's earlier state, for a gain of under 0.5 eV. That earlier state didn't go on to any larger supercell or hybrid, where it could be the lower. ", "To scale any error here, 0.1 eV is 1.5% of this crystal's gap in HSE06. The tests and other runs of ours that the methods' notes cite mostly used earlier builds of the programs."], "on r²SCAN": ["Aligned by the mean electrostatic potential, HSE06's valence-band top lies 0.72 eV below r²SCAN's, and its conduction-band bottom 0.27 eV above r²SCAN's, whose gap is 5.63 eV with the supercell's settings. Unless it is said below, a deep level stays put while those edges move, so its depth changes by that edge's shift.", "With r²SCAN, VASP also relaxed the states that are stable or nearly so in a larger supercell, of 160 atoms whose images lie 13.2 Å apart, and corrected them likewise. That changed their energies by 0.00 eV at +1, −0.02 eV at 0 and +0.01 eV at −1. The results include those changes, while the structures and the relaxation that follows a capture are the first cell's. Any other charge takes the change of the nearest one that was repeated. Counting from the valence-band top, the first cell alone gave (+1/0) at 1.40 eV; (0/−1) at 1.98 eV.", "At a charge of −1, it has 3 O at 2.65 to 3.13 Å, 6 Si at 2.84 to 3.10 Å and 6 N at 2.85 to 2.95 Å. At a charge of 0, with one unpaired electron and 83% of the atoms' spin on one Cl and one O, it has 2 O at 2.29 to 2.45 Å and 2 Si at 2.73 Å. At a charge of +1, it has 1 N at 1.78 Å.", "From its element at 0 K, whatever else that would form, it costs 1.38 eV less.", "At a charge of 0 the defect can capture an electron from the conduction-band bottom, which frees 4.60 eV. The atoms then move, by 2.9 amu^½ Å in mass-weighted distance, and give 1.40 eV to phonons, so the emission peaks at 3.20 eV. Of that relaxation, 0.30 eV is the correction for the cell's size, mostly for the ions' polarisation beyond it. The motion and its forces are only those within the cell. By the forces that set off that motion, the phonons' mean energy is 72 meV, and so the Huang–Rhys factor is 19. That makes the band 0.75 eV wide at half its height in the cold, and 0.79 eV at 300 K. The two states' parabolas cross 1.8 eV up, which is the classical barrier to capture without light. Any error in HSE06's gap passes into these energies. Stiff modes rule the phonons' mean energy, so the Huang–Rhys factor is a lower bound. The electron is taken from its band's edge, though by this method it first traps itself in this crystal, by perhaps 0.17 eV, which would lower the zero-phonon line by as much. In our tests of an earlier version of this method in GaN, emission peaks were 0.15 to 0.9 eV too low, or 4 to 26% of its gap.", "Cl₂, N₂ and O₂ are taken as no richer than at 1000 K and 1 bar, and all else is at 0 K. With the Fermi level less than 0.54 eV below the conduction-band bottom its energy is below zero, so it would form until it had pushed the Fermi level back.", "HSE06 often makes so wide a gap too narrow, by a few tenths of an eV or, in the widest, by over 2 eV, so levels may lie further from one edge or both than is given, and one just inside the true gap may be missed. The edges' error also passes into the formation energies of charged states, and of those with a shallow or localised carrier.", "The chemical potentials rest on energies at 0 K in r²SCAN, by our DFT code, of the elements, the host and any competing phases, each relaxed within its symmetry and searched for lower magnetic states in small cells. Those phases were picked from lists of known and predicted crystals by earlier calculations and learned potentials' estimates, so one may have been missed. Unmeasured cells that seem to be only the host with a little of the guest weren't counted.", "The potentials depend on a compound that is made of molecules, and is counted as a solid at 0 K. If it's a gas in a real growth, the defect's cost could differ by an eV or more."], "on HSE06": ["Our DFT code then relaxed the perfect cell and three of the defect's structures in HSE06, on the same lattice. The perfect cell's atoms hardly moved. The valence-band top and the gap of 6.60 eV are HSE06's by our DFT code for the crystal's own cell, whose atoms were relaxed likewise, but on a k-mesh and with its symmetry kept. That narrowed the gap by 0.02 eV.", "At each structure's end our DFT code searched for a lower electronic state, with the net spin free. The atoms were held in that search, so it can miss a state that is lower only once they have moved. For the states that count it found none more than 0.03 eV lower.", "With r²SCAN, VASP also relaxed the states that are stable or nearly so in a larger supercell, of 160 atoms whose images lie 13.2 Å apart, and corrected them likewise. That changed their energies by 0.00 eV at +1, −0.02 eV at 0 and +0.01 eV at −1. HSE06 wasn't run in that cell, and its energies at those charges are given the same changes. Any other charge takes the change of the nearest one that was repeated.", "As the Fermi level rises through the gap, the defect's charge goes from +1 to 0, then −1. (+1/0) lies 1.53 eV above the valence-band top and 5.06 eV below the conduction-band bottom. (0/−1) lies 1.81 eV above the valence-band top and 4.79 eV below the conduction-band bottom.", "Counting from the valence-band top, the study from r²SCAN's energies, in HSE06's gap of 6.62 eV on r²SCAN's structure, has (+1/0) at 1.38 eV; (0/−1) at 2.02 eV.", "At a charge of −1, it has 3 O at 2.66 to 3.13 Å, 6 Si at 2.83 to 3.10 Å and 6 N at 2.86 to 2.95 Å. At a charge of 0, with one unpaired electron and 60% of the atoms' spin on one Cl, it has 2 O at 2.26 to 2.46 Å and 2 Si at 2.72 Å. At a charge of +1, it has 1 N at 1.76 Å.", "The defect's own relaxation in HSE06 gained 0.01 eV at +1, 0.01 eV at 0 and 0.01 eV at −1.", "At a charge of 0 the defect can capture an electron from the conduction-band bottom, which frees 4.79 eV. The atoms then move, by 2.9 amu^½ Å in mass-weighted distance, and give 1.47 eV to phonons, so the emission peaks at 3.32 eV. Of that relaxation, 0.31 eV is the correction for the cell's size, mostly for the ions' polarisation beyond it. The motion and its forces are only those within the cell. By the forces that set off that motion, the phonons' mean energy is 72 meV, and so the Huang–Rhys factor is 20. That makes the band 0.77 eV wide at half its height in the cold, and 0.81 eV at 300 K. The two states' parabolas cross 1.9 eV up, which is the classical barrier to capture without light. Any error in HSE06's gap passes into these energies. Stiff modes rule the phonons' mean energy, so the Huang–Rhys factor is a lower bound. This hybrid's light, as it's calculated here, wasn't checked against measurement.", "HSE06 often makes so wide a gap too narrow, by a few tenths of an eV or, in the widest, by over 2 eV, so levels may lie further from one edge or both than is given, and one just inside the true gap may be missed."], "on DD-RSH-CAM": ["Our DFT code then relaxed the perfect cell and three of the defect's structures in DD-RSH-CAM, on the same lattice. The perfect cell's atoms moved by up to 0.09 Å, which gained 0.27 eV, and the defect's structures were given the same moves beforehand. The valence-band top and the gap of 8.13 eV are DD-RSH-CAM's by our DFT code for the crystal's own cell, whose atoms were relaxed likewise, but on a k-mesh and with its symmetry kept. That narrowed the gap by 0.09 eV. DD-RSH-CAM's share of exact exchange falls from 100% at short range to 31% at long range, which is the inverse of the crystal's electronic permittivity, and is half way between at 0.3 Å.", "At each structure's end our DFT code searched for a lower electronic state, with the net spin free. The atoms were held in that search, so it can miss a state that is lower only once they have moved. For the states that count it found none more than 0.03 eV lower.", "With r²SCAN, VASP also relaxed the states that are stable or nearly so in a larger supercell, of 160 atoms whose images lie 13.2 Å apart, and corrected them likewise. That changed their energies by 0.00 eV at +1, −0.02 eV at 0 and +0.01 eV at −1. DD-RSH-CAM wasn't run in that cell, and its energies at those charges are given the same changes. Any other charge takes the change of the nearest one that was repeated.", "As the Fermi level rises through the gap, the defect's charge goes from +1 to 0, then −1. (+1/0) lies 2.53 eV above the valence-band top and 5.60 eV below the conduction-band bottom. (0/−1) lies 2.70 eV above the valence-band top and 5.43 eV below the conduction-band bottom.", "Counting from the valence-band top, the study from r²SCAN's energies, in HSE06's gap of 6.6 eV, has (+1/0) at 1.38 eV; (0/−1) at 2.02 eV. That puts (+1/0) 5.23 eV and (0/−1) 4.60 eV below HSE06's conduction-band bottom.", "At a charge of −1, it has 3 O at 2.65 to 3.10 Å, 6 Si at 2.85 to 3.10 Å and 6 N at 2.86 to 2.93 Å. At a charge of 0, with one unpaired electron and 64% of the atoms' spin on one Cl, it has 2 O at 2.24 to 2.49 Å. At a charge of +1, it has 1 N at 1.74 Å.", "The defect's own relaxation in DD-RSH-CAM gained 0.09 eV at +1, 0.08 eV at 0 and 0.08 eV at −1.", "At a charge of 0 the defect can capture an electron from the conduction-band bottom, which frees 5.43 eV. The atoms then move, by 2.8 amu^½ Å in mass-weighted distance, and give 1.60 eV to phonons, so the emission peaks at 3.83 eV. Of that relaxation, 0.31 eV is the correction for the cell's size, mostly for the ions' polarisation beyond it. The motion and its forces are only those within the cell. By the forces that set off that motion, the phonons' mean energy is 75 meV, and so the Huang–Rhys factor is 21. That makes the band 0.81 eV wide at half its height in the cold, and 0.86 eV at 300 K. The two states' parabolas cross 2.3 eV up, which is the classical barrier to capture without light. Any error in DD-RSH-CAM's gap passes into these energies. Stiff modes rule the phonons' mean energy, so the Huang–Rhys factor is a lower bound. This hybrid's light, as it's calculated here, wasn't checked against measurement.", "The charge 0 is stable by only 0.09 eV, which is within this method's error, so it may not be stable at all. In our tests on oxides of Zn, Cd or main-group metals, DD-RSH-CAM's gap was usually wider than the measured one, in nine of them by 0.7 eV on average. So this gap may be too wide, and levels may lie nearer one edge or both than is given."]}, "run_times": ["HSE06 single point, with a search for lower states, in our DFT code (80 atoms): 199 s on 8 vCPUs (AMD EPYC).", "HSE06 relaxation, with a search for lower states, in our DFT code, 2 runs (80 to 81 atoms): 94 to 225 s each on 8 vCPUs (AMD EPYC).", "HSE06 band edges of the host in our DFT code (10 atoms): 11 s on 16 vCPUs (AMD EPYC).", "HSE06 relaxation of the host's own cell in our DFT code (10 atoms): 100 s on 8 vCPUs (Intel Xeon).", "HSE06 band edges of the host in our DFT code (10 atoms): 27 s on 8 vCPUs (Intel Xeon).", "HSE06 relaxation, with a search for lower states, in our DFT code, 3 runs (81 atoms): 12 to 20 s each on one H200.", "DD-RSH-CAM single point, with a search for lower states, in our DFT code (80 atoms): 254 s on 8 vCPUs (AMD EPYC).", "DD-RSH-CAM relaxation, with a search for lower states, in our DFT code, 2 runs (80 to 81 atoms): 207 to 1,021 s each on 8 vCPUs (AMD EPYC, Intel Xeon).", "DD-RSH-CAM band edges of the host in our DFT code (10 atoms): 16 s on 16 vCPUs (AMD EPYC).", "DD-RSH-CAM relaxation of the host's own cell in our DFT code (10 atoms): 52 s on 8 vCPUs (AMD EPYC).", "DD-RSH-CAM band edges of the host in our DFT code (10 atoms): 79 s on 8 vCPUs (Intel Xeon).", "DD-RSH-CAM relaxation, with a search for lower states, in our DFT code, 3 runs (81 atoms): 23 to 29 s each on one H200.", "HSE06 single point, with a search for lower states, in our DFT code (81 atoms): 11 s on one H200.", "DD-RSH-CAM single point, with a search for lower states, in our DFT code (81 atoms): 19 s on one H200.", "HSE06 single point of a reference in our DFT code (2 atoms): 6 s on 8 vCPUs (AMD EPYC).", "r²SCAN single point, with a search for lower states, in our DFT code, 4 runs (80 to 81 atoms): 37 to 85 s each on 8 vCPUs (AMD EPYC, Intel Xeon).", "r²SCAN single point of a reference in our DFT code (2 atoms): 4 s on 8 vCPUs (AMD EPYC).", "G₀W₀ of the host in our DFT code (10 atoms): 10 s on 16 vCPUs (AMD EPYC).", "G₀W₀ of a doped supercell in our DFT code, 2 runs (81 atoms): 64 to 102 s each on 16 vCPUs (AMD EPYC, Intel Xeon)."]}